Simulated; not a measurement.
{"formula": "Ca8RuAg2", "space_group": "Cm", "property": "Mössbauer parameters", "of": {"nucleus": "99Ru"}, "method": {"name": "r²SCAN", "program": "dft", "known_error": "In our tests its isomer shifts missed 11 measured ones by 0.06 mm/s on average, of a range of 1.9."}, "notes": ["The parameters are for atoms at rest. Velocities are for the γ ray of 89.4 keV. The coupling is eQVzz, for the excited level's tabulated quadrupole moment Q of +231 mb (Stone, IAEA, INDC(NDS)-0833, 2021).", "The isomer shift is against Ru metal, from the density at the nucleus by a straight line that is fitted to the measured shifts of 11 sites. Four of those are complex ions, which we calculated in salts of our own choice. We haven't compared this nucleus's calculated couplings with measured ones."], "structure": {"cell": {"a": 8.705, "b": 13.737, "c": 6.642, "beta": 115.59}, "sites": [["Ca", "2a", 0, 0, 0], ["Ca", "2a", 0.3334, 0, 0.6319], ["Ca", "4b", 0.1495, 0.3149, 0.7896], ["Ca", "4b", 0.3846, 0.3763, 0.3997], ["Ca", "4b", 0.4494, 0.1286, 0.1584], ["Ru", "2a", 0.6637, 0, 0.03], ["Ag", "4b", 0.1997, 0.1884, 0.355]], "relaxed_in": "r²SCAN", "starting_structure": "a calculated one from the Alexandria database"}, "values": {"sites": {"Ru": {"isomer_shift_mm_per_s": 0.12, "quadrupole_coupling_mm_per_s": -0.2, "Vzz_1e21_V_per_m2": -2.54, "asymmetry": 0.36, "Vzz_axis": "at 65° to its shortest bond (to Ca)"}}}, "ground_state": {"method": "r²SCAN", "program": "dft", "energy_above_hull_meV_per_atom": 92, "magnetic_order": "none"}, "notes_on_the_results": {"notes": ["By Löwdin's projections, Ru's d orbitals hold 7.88 electrons, and dxy + dx²−y² − (dxz + dyz)/2 − dz² is −0.02, with z along the axis of Vzz. These counts move charge from anions to cations, so they compare only between sites with like neighbours, and to about 0.03 electron. A positive imbalance makes Vzz more positive, but uneven p orbitals, which aren't counted, often outweigh it."]}, "run_times": {"this_property": ["r²SCAN single point with electric field gradients, 2 runs (11 atoms): 19 s (240 k-points) and 37 s (528 k-points) on 16 vCPUs (AMD EPYC).", "r²SCAN single point (11 atoms, 240 k-points): 34 s on 16 vCPUs (Intel Xeon).", "Together these used 24 vCPU-minutes."]}}